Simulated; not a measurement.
{"formula": "Rb2PtF6", "space_group": "P-3m1", "property": "Bader charges", "method": {"name": "r²SCAN, with Bader's analysis of the density", "program": "our DFT code", "known_error": "In our tests on over 100 crystals, our DFT code's and VASP's mean charges of an element differed by 0.01 e in the median, and by about 0.3 e at most, in perchlorates, where our DFT code's match a calculation with all the electrons."}, "notes": ["A Bader charge is not an oxidation state: in a salt it's usually smaller, and in an alloy it also counts how the atoms share the space.", "Our own script averages the atoms' charges, and gives any maximum of the density on a bond between two like atoms of a non-metal or metalloid to those atoms.", "The values leave out spin–orbit coupling.", "The remaining notes are on the crystal's structure and ground state.", "In our tests on compounds of Rh, Ir, Pd, Pt or Au with oxygen or a halogen, the gap in r²SCAN was typically 30 to 50% narrower than HSE06's, which may itself be too wide.", "With spin–orbit coupling a gap in r²SCAN is usually too narrow, so it needn't be nearer the real one than the gap without."], "structure": {"cell": {"a": 5.95, "c": 4.769}, "sites": [["Rb", "2d", "1/3", "2/3", 0.2891], ["Pt", "1a", 0, 0, 0], ["F", "6i", 0.1589, 0.8411, 0.7785]], "relaxed_in": "r²SCAN", "starting_structure": "a calculated one from the Materials Project"}, "values": {"mean_charges_e": {"Rb": 0.93, "Pt": 2.0, "F": -0.64}, "mean_basin_volumes_Å3": {"Rb": 23.9, "Pt": 12.2, "F": 14.4}}, "ground_state": {"method": "r²SCAN", "program": "our DFT code", "energy_above_hull_meV_per_atom": 0, "magnetic_order": "none"}, "run_times": {"this_property": ["Our DFT code, r²SCAN single point with Bader charges (9 atoms, 384 k-points): 8 s on 4 vCPUs (AMD EPYC)."]}}